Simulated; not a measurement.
{"formula": "Ti2Pt3Cu3", "space_group": "R32", "property": "optical response and colour of a metal", "method": {"name": "r²SCAN", "program": "dft", "known_error": "In our tests on 21 metals, its reflectance near 633 nm missed the measured one by 4 percentage points in the median, but by 19 to 28 in copper, TiN and AuAl₂, and in an earlier test by 38 in VN."}, "notes": ["The spectrum is that of independent particles, without local fields or spin–orbit coupling. The free electrons' damping isn't calculated, but taken as 0.1 eV. The transitions between bands are smeared by 0.1 eV, and their lifetimes, which would smooth peaks and dips, are left out.", "A reflectance is a flat surface's at normal incidence, and the colour is that of its mirror reflection in daylight. They and ε are means over polarisations. The film is free-standing and has that mean ε, and the sunlight is AM1.5G. The sphere is far smaller than the wavelength, and a value for a range is a mean over photon energy.", "r²SCAN puts the filled d bands of Cu too high, so any transitions from them begin too low, in a true metal by some tenths of an eV.", "The lowest plasmon is taken as the first energy at which ε₁ rises through zero with an ε₂ under 2, or under 5 if that zero is sharp. The strongest peak of energy loss can lie far higher. Over 8 eV ε₁ often grazes zero, so the plasmon can be many eV wide, and another zero could have counted. Its energy hasn't been tested against measurement."], "structure": {"cell": {"a": 7.033, "c": 8.006}, "sites": [["Ti", "6c", 0, 0, 0.2383], ["Pt", "9d", 0.7113, 0, 0], ["Cu", "9e", 0.2728, 0, 0.5]], "relaxed_in": "r²SCAN", "starting_structure": "a calculated one from the Alexandria database"}, "values": {"unscreened_plasma_energy_of_free_electrons_eV": 3.09, "least_unscreened_plasma_energy_over_polarisations_eV": 2.58, "polarisation_of_plasmon_and_onset": "across c", "lowest_plasmon_eV": 11.24, "interband_onset_eV": null, "reflectance_percent": {"450 nm": 52, "550 nm": 51, "633 nm": 53, "650 nm": 54}, "permittivity_at_633_nm": {"ε1": 8.3, "ε2": 25}, "interband_ε2": {"0.5 eV": 29, "0.75 eV": 26, "1 eV": 23, "1.25 eV": 24, "1.5 eV": 25, "2 eV": 24, "3 eV": 21, "5 eV": 9.2}, "colour_CIELAB": {"L*": 77, "a*": 2, "b*": 0, "C*": 2}, "sunlight_absorbed_by_an_opaque_piece_percent": 47, "daylight_through_a_10_nm_film_percent": 19, "width_of_hyperbolic_range_eV": 0.0, "absorption_of_a_small_sphere_in_water_um2_per_um3": {"400 to 700 nm": 9.6, "700 to 1350 nm": 3.6}, "mean_interband_ε2_from_800_to_2500_nm": 25}, "ground_state": {"method": "r²SCAN", "program": "dft", "energy_above_hull_meV_per_atom": 67, "magnetic_order": "none"}, "notes_on_the_results": {"notes": ["The free electrons' plasma energy is 3.09 eV (3.3 across c and 2.6 along c). The plasmon is given for light polarised across c, where the crystal conducts best. That polarisation's ε₁ first rises through zero at 0.54 eV, but with an ε₂ of 31 that is too damped to count as a plasmon. The lowest zero that is sharp, or has little loss, is the plasmon at 11.24 eV.", "Up to 8 eV, the mean ε₂ of the transitions between bands has a local peak of 27 at 1.8 eV. For light polarised across c, the ε₂ of the transitions between bands is already over 1 at 0.3 eV, the lowest energy that is looked at, so no onset is given. A clear window, in which it stays under 1 just above the plasmon, is looked for only where the plasmon lies under 5 eV.", "At 633 nm, depending on the polarisation, it reflects 56% across c and 48% along c, a contrast of 8 points.", "The absorption of a small sphere of it in water has no strong, clear peak between 0.5 and 5 eV, but rises to 57 μm² per μm³ by 5 eV. The sphere's plasmon needs ε₁ near −3.5 and a small ε₂.", "From 3.00 eV to 3.82 eV, ε₁ is negative for one polarisation and positive for another, and that is the widest of several such stretches. But to count as hyperbolic it has to be larger in size than ε₂ in both, and no such range is 0.05 eV wide. Within that stretch it comes nearest at 3.47 eV, where ε is 2.6 + 20i across c and −2.6 + 20i along c."]}, "run_times": {"this_property": ["r²SCAN single point with independent-particle optics (8 atoms, 540 k-points, 129 bands, k·p interpolation between the k-points): 1.8 min on 4 vCPUs (AMD EPYC)."]}}